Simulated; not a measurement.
{"formula": "K3LiAuO4", "space_group": "C2/c", "property": "magnetic ground state among collinear orders", "method": {"name": "r²SCAN", "program": "dft", "known_error": "On oxides and halides that come out as metals without a U in our tests, it told rightly whether a magnet has a net moment or is an antiferromagnet in 25 of 44, and gave moments to 32 of 38 that have no magnetic order. Its competing phases and elements may have used any of our builds. Put on one zero, their energies agreed within 0.13 meV per atom in nine of ten, but about one magnetic run in fifty ended in another state."}, "notes": ["The moments are spins alone, and a site's is that within a sphere whose radius is about 0.4 of its atom's shortest bond.", "A label such as O1 counts that element's sites, in the structure's order.", "The values with spin–orbit coupling rest on a further run, with no atom moved and the spins started along c. All the others leave it out.", "Without a U, r²SCAN can turn an insulating oxide or halide with moments into a metal.", "r²SCAN can give a metal moments that are too large, or that the real one lacks, and can choose the wrong order."], "caution": "Some of these results are doubtful; see the notes after them.", "structure": {"cell": {"a": 10.827, "b": 9.52, "c": 5.887, "beta": 104.56}, "sites": [["K", "4e", 0, 0.0954, 0.25], ["K", "8f", 0.1527, 0.4089, 0.4792], ["Li", "4e", 0, 0.7719, 0.25], ["Au", "4c", 0.25, 0.25, 0], ["O", "8f", 0.0845, 0.3241, 0.0305], ["O", "8f", 0.1553, 0.1352, 0.73]], "relaxed_in": "r²SCAN", "starting_structure": "a calculated one from the Open Quantum Materials Database"}, "values": {"magnetic_order": "ferromagnetic", "kind_of_order_is_decided_in_this_method": true, "net_moment_μB_per_formula_unit": 1.0, "magnetisation_T": 0.079, "site_moments_μB": {"Au": 0.17, "O1": 0.18, "O2": 0.18}, "spin_polarisation_at_fermi_level_percent": -100, "whole_band_gap_of_the_insulating_spin_eV": 3.17, "with_spin_orbit": {"sizes_of_spin_moments_μB": {"Au": 0.14, "O": 0.15}, "net_spin_moment_μB_per_formula_unit": 0.83}, "without_it_on_the_same_k_points": {"sizes_of_spin_moments_μB": {"Au": 0.17, "O": 0.18}, "net_spin_moment_μB_per_formula_unit": 1.0}, "list_of_orders": [{"order": "parallel spins", "energy_meV_per_magnetic_atom": 0}, {"order": "spins opposed in none of the O1–O2 pairs at 2.76 Å, none at 3.21 Å, all of the O1–O1 pairs at 3.52 Å and half at 3.79 Å", "energy_meV_per_magnetic_atom": 12.6}, {"order": "spins opposed in none of the O1–O2 pairs at 2.76 Å, none at 3.21 Å, none of the O1–O1 pairs at 3.52 Å and all at 3.79 Å", "energy_meV_per_magnetic_atom": 14.3}]}, "ground_state": {"method": "r²SCAN", "program": "dft", "energy_above_hull_meV_per_atom": 21}, "notes_on_the_results": {"notes": ["By their coarse meshes of k-points, the list's energies can be several meV off.", "The polarisation is averaged over about 0.1 eV, and is negative since it favours the minority spin.", "This is the lowest state found from ten collinear starts. The list's distances and energies, per Au, are from rougher runs with fewer k-points, on the structure relaxed from parallel spins. With the two compared states relaxed and with the full k-points, the best other state lies 11.4 meV per Au higher. The list leaves out further states, from +20 up.", "It is a half-metal, with its gap in the majority spin."]}}